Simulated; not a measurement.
{"series": "A free film of polar orthorhombic (Pca2₁) ZrO2 with (111) faces, 5 layers of cations thick, at its crystal's own lattice, with n × (O replaced by NH) on each face of the cell", "what_changes": "the number n", "about": "These values are gathered from the members' own records, and the series may have further members that aren't given here. A pair of members is compared in the methods that have both. The methods disagree on it if two put it in opposite orders, each by more than any stated margin, and it's otherwise too close to tell if one is within that margin. Signs are counted likewise. A percentage is null where the mean size is within the margin. Agreement between methods doesn't show that they're right.", "quantities": [{"quantity": "the film's energy over the compound's usual crystal, against free NH3 and H2O at 0 K, in meV per cation", "methods_and_checks": ["Single points, in VASP unless another code is named, on r²SCAN+rVV10 structures that the learned potential PET-MAD searched, at 0 K with static nuclei. One-shot HSE06 is HSE06's energy and levels on r²SCAN+rVV10's orbitals, without self-consistency. It hasn't been checked against measurements. A search with twice the effort, from another seed, found a lower form, by over 0.02 J/m², in 3 of 34 films with an ending or moved ions that keep their phase. The largest gain was 0.09 J/m², or 8% of their mean surface energy. The records give the forms so found, but a film with no such start may have missed as much."], "members": [{"member": "n = 2", "note": "Its faces have over 11 μC/cm² of uncancelled charge.", "r²SCAN+rVV10": 684.0, "r²SCAN": 637.7, "PBEsol": 602.9, "LDA": 659.4, "one-shot HSE06": 605.2}, {"member": "n = 4", "note": "Its faces have over 11 μC/cm² of uncancelled charge.", "r²SCAN+rVV10": 919.5, "r²SCAN": 880.1, "PBEsol": 813.4, "LDA": 869.6, "one-shot HSE06": 829.7}], "agreement": {"margin": 3.0, "all methods": {"on_each_member's_sign": {"agree": 2, "disagree": 0}, "on_each_pair's_order": {"agree": 1, "disagree": 0}}, "r²SCAN against r²SCAN+rVV10": {"on_each_member's_sign": {"agree": 2, "disagree": 0}, "on_each_pair's_order": {"agree": 1, "disagree": 0}, "mean_difference": -42.8, "mean_absolute_difference_as_percent_of_the_mean_size": 5.3, "mean_absolute_difference_in_changes_between_members_as_percent_of_their_mean_size": 2.9}, "PBEsol against r²SCAN+rVV10": {"on_each_member's_sign": {"agree": 2, "disagree": 0}, "on_each_pair's_order": {"agree": 1, "disagree": 0}, "mean_difference": -93.6, "mean_absolute_difference_as_percent_of_the_mean_size": 11.7, "mean_absolute_difference_in_changes_between_members_as_percent_of_their_mean_size": 10.6}, "LDA against r²SCAN+rVV10": {"on_each_member's_sign": {"agree": 2, "disagree": 0}, "on_each_pair's_order": {"agree": 1, "disagree": 0}, "mean_difference": -37.2, "mean_absolute_difference_as_percent_of_the_mean_size": 4.6, "mean_absolute_difference_in_changes_between_members_as_percent_of_their_mean_size": 10.7}, "one-shot HSE06 against r²SCAN+rVV10": {"on_each_member's_sign": {"agree": 2, "disagree": 0}, "on_each_pair's_order": {"agree": 1, "disagree": 0}, "mean_difference": -84.3, "mean_absolute_difference_as_percent_of_the_mean_size": 10.5, "mean_absolute_difference_in_changes_between_members_as_percent_of_their_mean_size": 4.7}}}, {"quantity": "the film's gap, in eV", "methods_and_checks": ["Single points, in VASP unless another code is named, on r²SCAN+rVV10 structures that the learned potential PET-MAD searched, at 0 K with static nuclei. One-shot HSE06 is HSE06's energy and levels on r²SCAN+rVV10's orbitals, without self-consistency. The crystals' ionisation energies in HSE06, one-shot or self-consistent, against 9 from photoemission on oxides and GaN: 7% off on average (our mark is 10%), and 3 are too large in size; the changes between them are 71% off (mark 50%), and 24 of 27 go the right way. This missed our marks. A search with twice the effort, from another seed, found a lower form, by over 0.02 J/m², in 3 of 34 films with an ending or moved ions that keep their phase. The largest gain was 0.09 J/m², or 8% of their mean surface energy. The records give the forms so found, but a film with no such start may have missed as much. With hydrogen on the faces, the levels depend on which of several nearly tied arrangements is lowest. In 33 of our first 94 watered films with several forms, those within 0.1 eV of each other differed by over 0.5 eV in the vacuum's step, and by up to 1.9 eV, or 30% of an ionisation energy. One-shot gaps are wider than self-consistent ones by 10% in TiO2, 32% in CeO2, and within 5% of them in our other compounds that had both."], "members": [{"member": "n = 2", "note": "Its faces have over 11 μC/cm² of uncancelled charge.", "r²SCAN+rVV10": 3.19, "one-shot HSE06": 4.34}, {"member": "n = 4", "note": "Its faces have over 11 μC/cm² of uncancelled charge.", "r²SCAN+rVV10": 2.92, "one-shot HSE06": 3.85}], "agreement": {"margin": 0.05, "one-shot HSE06 against r²SCAN+rVV10": {"on_each_member's_sign": {"agree": 2, "disagree": 0}, "on_each_pair's_order": {"agree": 1, "disagree": 0}, "mean_difference": 1.04, "mean_absolute_difference_as_percent_of_the_mean_size": 34.0, "mean_absolute_difference_in_changes_between_members_as_percent_of_their_mean_size": 81.5}}}, {"quantity": "the energy of the change from the bare film, against free NH3 and H2O at 0 K, in eV for each (O replaced by NH)", "methods_and_checks": ["Single points, in VASP unless another code is named, on r²SCAN+rVV10 structures that the learned potential PET-MAD searched, at 0 K with static nuclei. One-shot HSE06 is HSE06's energy and levels on r²SCAN+rVV10's orbitals, without self-consistency. It hasn't been checked against measurements. A search with twice the effort, from another seed, found a lower form, by over 0.02 J/m², in 3 of 34 films with an ending or moved ions that keep their phase. The largest gain was 0.09 J/m², or 8% of their mean surface energy. The records give the forms so found, but a film with no such start may have missed as much."], "members": [{"member": "n = 2", "note": "Its faces have over 11 μC/cm² of uncancelled charge.", "r²SCAN+rVV10": 0.977, "r²SCAN": 1.013, "PBEsol": 0.909, "LDA": 0.906, "one-shot HSE06": 0.936}, {"member": "n = 4", "note": "Its faces have over 11 μC/cm² of uncancelled charge.", "r²SCAN+rVV10": 1.077, "r²SCAN": 1.112, "PBEsol": 0.981, "LDA": 0.978, "one-shot HSE06": 1.029}], "agreement": {"margin": 0.03, "all methods": {"on_each_member's_sign": {"agree": 2, "disagree": 0}, "on_each_pair's_order": {"agree": 1, "disagree": 0}}, "r²SCAN against r²SCAN+rVV10": {"on_each_member's_sign": {"agree": 2, "disagree": 0}, "on_each_pair's_order": {"agree": 1, "disagree": 0}, "mean_difference": 0.0355, "mean_absolute_difference_as_percent_of_the_mean_size": 3.5, "mean_absolute_difference_in_changes_between_members_as_percent_of_their_mean_size": 1.0}, "PBEsol against r²SCAN+rVV10": {"on_each_member's_sign": {"agree": 2, "disagree": 0}, "on_each_pair's_order": {"agree": 1, "disagree": 0}, "mean_difference": -0.082, "mean_absolute_difference_as_percent_of_the_mean_size": 8.0, "mean_absolute_difference_in_changes_between_members_as_percent_of_their_mean_size": 28.0}, "LDA against r²SCAN+rVV10": {"on_each_member's_sign": {"agree": 2, "disagree": 0}, "on_each_pair's_order": {"agree": 1, "disagree": 0}, "mean_difference": -0.085, "mean_absolute_difference_as_percent_of_the_mean_size": 8.3, "mean_absolute_difference_in_changes_between_members_as_percent_of_their_mean_size": 28.0}, "one-shot HSE06 against r²SCAN+rVV10": {"on_each_member's_sign": {"agree": 2, "disagree": 0}, "on_each_pair's_order": {"agree": 1, "disagree": 0}, "mean_difference": -0.0445, "mean_absolute_difference_as_percent_of_the_mean_size": 4.3, "mean_absolute_difference_in_changes_between_members_as_percent_of_their_mean_size": 7.0}}}, {"quantity": "the vacuum's level beside the polarisation's negative face, over that beside its positive one, in eV", "methods_and_checks": ["Single points, in VASP unless another code is named, on r²SCAN+rVV10 structures that the learned potential PET-MAD searched, at 0 K with static nuclei. One-shot HSE06 is HSE06's energy and levels on r²SCAN+rVV10's orbitals, without self-consistency. It hasn't been checked against measurements. A search with twice the effort, from another seed, found a lower form, by over 0.02 J/m², in 3 of 34 films with an ending or moved ions that keep their phase. The largest gain was 0.09 J/m², or 8% of their mean surface energy. The records give the forms so found, but a film with no such start may have missed as much. With hydrogen on the faces, the levels depend on which of several nearly tied arrangements is lowest. In 33 of our first 94 watered films with several forms, those within 0.1 eV of each other differed by over 0.5 eV in the vacuum's step, and by up to 1.9 eV, or 30% of an ionisation energy."], "members": [{"member": "n = 2", "note": "Its faces have over 11 μC/cm² of uncancelled charge.", "r²SCAN+rVV10": 1.26, "r²SCAN": 1.26, "PBEsol": 1.16, "LDA": 1.2}, {"member": "n = 4", "note": "Its faces have over 11 μC/cm² of uncancelled charge.", "r²SCAN+rVV10": 1.27, "r²SCAN": 1.27, "PBEsol": 1.17, "LDA": 1.21}], "agreement": {"margin": 0.05, "all methods": {"on_each_member's_sign": {"agree": 2, "disagree": 0}, "on_each_pair's_order": {"agree": 0, "disagree": 0, "too_close_to_tell": 1}}, "r²SCAN against r²SCAN+rVV10": {"on_each_member's_sign": {"agree": 2, "disagree": 0}, "on_each_pair's_order": {"agree": 0, "disagree": 0, "too_close_to_tell": 1}, "mean_difference": 0.0, "mean_absolute_difference_as_percent_of_the_mean_size": 0.0, "mean_absolute_difference_in_changes_between_members_as_percent_of_their_mean_size": null}, "PBEsol against r²SCAN+rVV10": {"on_each_member's_sign": {"agree": 2, "disagree": 0}, "on_each_pair's_order": {"agree": 0, "disagree": 0, "too_close_to_tell": 1}, "mean_difference": -0.1, "mean_absolute_difference_as_percent_of_the_mean_size": 7.9, "mean_absolute_difference_in_changes_between_members_as_percent_of_their_mean_size": null}, "LDA against r²SCAN+rVV10": {"on_each_member's_sign": {"agree": 2, "disagree": 0}, "on_each_pair's_order": {"agree": 0, "disagree": 0, "too_close_to_tell": 1}, "mean_difference": -0.06, "mean_absolute_difference_as_percent_of_the_mean_size": 4.7, "mean_absolute_difference_in_changes_between_members_as_percent_of_their_mean_size": null}}}, {"quantity": "the polar shift in the film's middle, as a percentage of the crystal's", "methods_and_checks": ["Single points, in VASP unless another code is named, on r²SCAN+rVV10 structures that the learned potential PET-MAD searched, at 0 K with static nuclei. One-shot HSE06 is HSE06's energy and levels on r²SCAN+rVV10's orbitals, without self-consistency. It hasn't been checked against measurements. A search with twice the effort, from another seed, found a lower form, by over 0.02 J/m², in 3 of 34 films with an ending or moved ions that keep their phase. The largest gain was 0.09 J/m², or 8% of their mean surface energy. The records give the forms so found, but a film with no such start may have missed as much. With hydrogen on the faces, the levels depend on which of several nearly tied arrangements is lowest. In 33 of our first 94 watered films with several forms, those within 0.1 eV of each other differed by over 0.5 eV in the vacuum's step, and by up to 1.9 eV, or 30% of an ionisation energy."], "members": [{"member": "n = 2", "note": "Its faces have over 11 μC/cm² of uncancelled charge.", "r²SCAN+rVV10": 76.0}, {"member": "n = 4", "note": "Its faces have over 11 μC/cm² of uncancelled charge.", "r²SCAN+rVV10": 72.0}]}]}